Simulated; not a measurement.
{"formula": "CaTe3O8", "space_group": "C2/c", "property": "point defect", "of": {"defect": "interstitial H"}, "method": {"name": "r²SCAN supercell at one k-point, searched from several starting structures in PBEsol, corrected for its size, and set against HSE06's band edges", "program": "VASP 6.6.1, with our DFT code for the band edges and the permittivity, and pydefect 0.10.1 for the correction", "known_error": "This sort of defect wasn't checked systematically, but donors' levels deeper than 0.1 eV were 0.4 eV from measured ones on average, and anion vacancies' 0.6 eV; formation energies were 0.5 eV off for Schottky and Frenkel pairs, nearly all in halides, and a like calculation of neutral oxygen vacancies was 0.8 eV off."}, "notes": ["Charges from +1 to −1 were calculated, in a supercell of 72 atoms whose images lie 10.0 Å apart. There, at one mean-value k-point, away from Γ, VASP relaxed twelve defect structures with PBEsol, and then, with r²SCAN, the best at each charge that the defect held. A relaxation stops, often at its first step in the second functional, once it is predicted to gain under 4 meV more in the first or 8 meV in the second, and that gain is counted. One that runs out of steps may have up to 50 meV left. The size correction (after Kumagai and Oba) uses a static permittivity of 12 to 32 by axis.", "Only its likeliest places were calculated, so a lower one may have been missed. Only the nearest neighbours are listed, so longer bonds may be left out. HSE06 often makes so wide a gap too narrow, by a few tenths of an eV or, in the widest, by over 2 eV, so levels may lie further from one edge or both than is given, and one just inside the true gap may be missed. The edges' error also passes into the formation energies of charged states, and of those with a shallow or localised carrier.", "The remaining notes are on the crystal's structure and ground state.", "The gap in r²SCAN is typically 20 to 30% too narrow, by our tests."], "caution": "Some of these results are doubtful; see the notes after them.", "values": {"host_band_gap_eV": 3.7, "stable_charges": [1, -1], "further_charges_may_be_stable": true, "transition_levels": [{"charges": "+1/-1", "above_valence_band_eV": 2.65, "below_conduction_band_eV": 1.05}], "formation_energy_with_fermi_level_at_valence_band_top_eV": {"+1": -1.48, "-1": 3.82}, "formation_energy_with_fermi_level_in_mid_gap_eV": 0.37, "growth_for_these_energies": {"favours_the_defect": "most", "chemical_potentials_from_elements_at_0_K_eV": {"H": -0.95}, "in_equilibrium_with": ["solid TeO₂ from the Materials Project", "solid H₂O from the Materials Project", "solid CaTe₂O₅ from the Materials Project"]}}, "structure": {"cell": {"a": 12.58, "b": 5.693, "c": 10.031, "beta": 115.74}, "sites": [["Ca", "4e", 0, 0.4382, 0.25], ["Te", "4a", 0, 0, 0], ["Te", "8f", 0.2161, 0.0881, 0.858], ["O", "8f", 0.0804, 0.2181, 0.6619], ["O", "8f", 0.0989, 0.2415, 0.118], ["O", "8f", 0.1047, 0.0917, 0.4078], ["O", "8f", 0.1842, 0.3954, 0.9104]], "relaxed_in": "r²SCAN", "starting_structure": "a measured one from the Crystallography Open Database"}, "ground_state": {"method": "r²SCAN", "program": "our DFT code", "energy_above_hull_meV_per_atom": 0, "magnetic_order": "none"}, "notes_on_the_results": {"notes": ["Aligned by the mean electrostatic potential, HSE06's valence-band top lies 0.53 eV below r²SCAN's, and its conduction-band bottom 0.30 eV above r²SCAN's, whose gap is 2.87 eV with the supercell's settings. These values leave out spin–orbit coupling, which narrows the ground state's gap by 0.04 eV. Unless it is said below, a deep level stays put while those edges move, so its depth changes by that edge's shift.", "The level (+1/−1) is where those two charges cross, but the charge 0 may be stable between them, since the search for a trapped electron found only one that has at most a quarter of its orbital on any one atom, and whose depth this method can't give. Such a carrier can still be a small polaron that one atom shares with its neighbours. By r²SCAN or r²SCAN+rVV10, with the self-interaction taken out, most that we examined had over two thirds of their orbital on seven atoms. The charge of −1 may not be stable at all, since the state at a charge of 0 may lie lower.", "At a charge of +1, it has 1 O at 0.97 Å. At a charge of −1, it has 1 O at 0.98 Å, and one O atom has moved 0.9 Å away from it.", "From H₂ gas at 1000 K and 1 bar, whatever else that would form, H⁺ costs −1.72 eV with the Fermi level at the valence-band top.", "These further numbers aren't settled. A state at a charge of 0 isn't counted, since a carrier might trap itself more deeply. If it is counted, then by r²SCAN's own states, at +1, 0 and −1, the metastable (+1/0) lies 0.65 eV below the conduction-band bottom. At a charge of 0 the search for a trapped electron found one that is bound by 1.01 eV, but only 25% of it lies on its leading atom. The distortion that traps the electron costs 1.23 eV, so that its light would peak at 1.46 eV.", "H is bonded at −1 as it is at +1, so it isn't a hydride there, and the two electrons are on the host.", "H₂ and O₂ are taken as no richer than at 1000 K and 1 bar, and all else is at 0 K. Steam and hydrogen's other gaseous compounds are counted only as solids at 0 K, so in a crystal that hydrogen reduces easily the true formation energy is higher. With the Fermi level less than 1.48 eV above the valence-band top its energy is below zero, so it would form until it had pushed the Fermi level back.", "The remaining notes are on the crystal's structure and ground state.", "An estimate puts this formula's other structure higher. It rests on a stored DFT result in our DFT code's r²SCAN+rVV10, shifted by a fit to the scale of our DFT code's r²SCAN. Only the shift depends on a structure that a learned potential relaxed."]}, "run_times": {"this_property": ["Our DFT code, r²SCAN single point (24 atoms, 30 k-points): 16 s on 4 vCPUs (Intel Xeon).", "Our DFT code, HSE06 single point with band energies (24 atoms, 30 k-points, bands at 7 k-points): 4.0 min on 16 vCPUs (AMD EPYC).", "Our DFT code, r²SCAN single point with band energies (24 atoms, 60 k-points, bands at 4 k-points): 22 s on 4 vCPUs (AMD EPYC).", "Our DFT code, r²SCAN DFPT Γ-point phonons, permittivity and Born charges with their ground state (24 atoms, 30 k-points, further k-points of its own for the field's response): 2.4 min on 4 vCPUs (Intel Xeon 6975P-C).", "pydefect, finite-size charge corrections, 20 runs: 2 to 4 s each on 4 vCPUs, summing to 48 s.", "Its runs, timed or not, include those on the perfect crystal, and any on an element, but not those behind its hull of competing phases."]}}